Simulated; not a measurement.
{"formula": "Au3Sb", "space_group": "Pnma", "property": "Mössbauer parameters", "of": {"nucleus": "121Sb"}, "method": {"name": "r²SCAN", "program": "dft", "known_error": "In our tests its isomer shifts missed 16 measured ones by 0.5 mm/s on average, and its quadrupole couplings missed 83 measured ones of various elements, three of them Sb's, by 10% in the median."}, "notes": ["The parameters are for atoms at rest. Velocities are for the γ ray of 37.13 keV. The coupling is eQVzz, for the ground level's tabulated quadrupole moment Q of −543 mb (Stone, IAEA, INDC(NDS)-0833, 2021).", "The isomer shift is against InSb, from the density at the nucleus by a straight line that is fitted to the measured shifts of 16 sites. In our tests that line put InSb itself at +0.47 mm/s, and not at zero. How well it ranks similar crystals hasn't been tested.", "Spin–orbit coupling is left out, which can move the gradients at and beside Au and Sb. In our tests it moved some heavy elements' by next to nothing, and Bi's in Bi₂Se₃ by over half."], "caution": "Some of these results are doubtful; see the notes after them.", "structure": {"cell": {"a": 6.38, "b": 6.846, "c": 7.603}, "sites": [["Au", "4c", 0.1015, 0.25, 0.209], ["Au", "8d", 0.1932, 0.0357, 0.9023], ["Sb", "4c", 0.0753, 0.25, 0.59]], "relaxed_in": "r²SCAN", "starting_structure": "a calculated one from the Alexandria database"}, "values": {"sites": {"Sb": {"isomer_shift_mm_per_s": -2.57, "quadrupole_coupling_mm_per_s": -1.14, "Vzz_1e21_V_per_m2": 2.59, "asymmetry": 0.06, "Vzz_axis": "at 51° to its shortest bond (to Au)"}}}, "ground_state": {"method": "r²SCAN", "program": "dft", "energy_above_hull_meV_per_atom": 69, "magnetic_order": "none"}, "notes_on_the_results": {"notes": ["At Sb, a coarser mesh of k-points changes the quadrupole coupling by 0.13 mm/s.", "By Löwdin's projections, Sb's valence shell holds 1.86 s and 3.42 p electrons, of which the p orbital along the axis of Vzz holds 1.11 electrons, and the two across it 1.15 each on average. These counts move charge from anions to cations, so they compare only between sites with like neighbours, and to about 0.03 electron. In our tests an imbalance of under 0.2 electron followed the gradient poorly. In a few test crystals an s electron was worth about −19 mm/s of shift, and a p electron +1.", "The remaining notes are on the crystal's structure and ground state.", "Learned potentials relaxed some other structures of this formula and put them higher, and DFT didn't calculate them, so one may still be lower."]}, "run_times": {"this_property": ["r²SCAN single point with electric field gradients, 2 runs (16 atoms): 13 s (560 k-points) and 17 s (256 k-points) on 16 vCPUs.", "r²SCAN single point (16 atoms, 256 k-points): 30 s on 16 vCPUs (Intel Xeon).", "Together these used 16 vCPU-minutes."]}}